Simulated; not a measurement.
{"formula": "BaSr3F8", "space_group": "Pm-3m", "property": "point defect", "of": {"defect": "Ba on Sr's site"}, "method": {"name": "r²SCAN supercell at one k-point, searched from several starting structures in PBEsol, corrected for its size, and set against HSE06's band edges", "program": "VASP 6.6.1, with our DFT code for the band edges and the permittivity, and pydefect 0.10.1 for the correction"}, "notes": ["F₂ is taken as no richer than at 1000 K and 1 bar, and all else is at 0 K.", "The remaining notes are on the crystal's structure and ground state.", "The gap of a halide in r²SCAN is typically 25 to 35% too narrow, by our tests."], "caution": "Some of these results are doubtful; see the notes after them.", "structure": {"cell": {"a": 5.894}, "sites": [["Ba", "1a", 0, 0, 0], ["Sr", "3c", 0, 0.5, 0.5], ["F", "8g", 0.2574, 0.2574, 0.2574]], "relaxed_in": "r²SCAN", "starting_structure": "a calculated one from the Alexandria database"}, "values": {"host_band_gap_eV": 8.62, "stable_charges": [0, -1], "transition_levels": [{"charges": "0/-1", "above_valence_band_eV": 8.52, "below_conduction_band_eV": 0.1}], "formation_energy_with_fermi_level_at_valence_band_top_eV": {"0": 0.25, "-1": 8.77}, "formation_energy_with_fermi_level_in_mid_gap_eV": 0.25, "growth_for_these_energies": {"favours_the_defect": "most", "chemical_potentials_from_elements_at_0_K_eV": {"Ba": -10.37, "Sr": -10.54}, "in_equilibrium_with": ["the phases into which the crystal would decompose, in its place", "solid BaF₂ from the Materials Project", "solid SrF₂ from the Materials Project"]}, "unpaired_electrons": {"0": 0, "-1": 1}}, "ground_state": {"method": "r²SCAN", "program": "our DFT code", "energy_above_hull_meV_per_atom": 14, "magnetic_order": "none"}, "notes_on_the_results": {"notes": ["Charges from +2 to −2 were calculated, in a supercell of 48 atoms whose images lie 10.2 Å apart. There, at one mean-value k-point, away from Γ, VASP relaxed 14 defect structures with PBEsol, and then, with r²SCAN, the best at each charge that the defect held. A relaxation stops, often at its first step in the second functional, once it is predicted to gain under 4 meV more in the first or 8 meV in the second, and that gain is counted. One that runs out of steps may have up to 50 meV left. The size correction (after Kumagai and Oba) uses a static permittivity of 7.0.", "Aligned by the mean electrostatic potential, HSE06's valence-band top lies 1.02 eV below r²SCAN's, and its conduction-band bottom 0.39 eV above r²SCAN's, whose gap is 7.22 eV with the supercell's settings. Unless it is said below, a deep level stays put while those edges move, so its depth changes by that edge's shift.", "At a charge of 0, it has 8 F at 2.64 Å, where Sr had 8 F at 2.53 Å. At a charge of −1, with one unpaired electron and 51% of the atoms' spin on three Ba, it has 8 F at 2.66 to 2.70 Å, where Sr had 8 F at 2.53 Å. At a charge of +1 the defect has the localised hole. It is shared by two F, which close from 2.79 to 1.99 Å and hold 53% and 44% of its orbital.", "These energies put the crystal 14 meV per atom above its competing phases of other formulas, which is within the functional's error, so it is taken as level with them, which narrows the chemical potentials' range or fixes them.", "The following capture's numbers are only for information, and aren't settled, since the energy of one of its two charges isn't. At a charge of +1 the defect can capture an electron from the conduction-band bottom, which frees 7.05 eV. The atoms then move, by 4.7 amu^½ Å in mass-weighted distance, and give 2.70 eV to phonons, so the emission peaks at 4.35 eV. Of that relaxation, 0.65 eV is the correction for the cell's size, mostly for the ions' polarisation beyond it. The motion and its forces are only those within the cell. By the forces that set off that motion, the phonons' mean energy is 51 meV, and so the Huang–Rhys factor is 53. That makes the band 0.87 eV wide at half its height in the cold, and 1.00 eV at 300 K. The two states' parabolas cross 1.7 eV up, which is the classical barrier to capture without light. Any error in HSE06's gap passes into these energies.", "A hole traps itself beside it by 1.58 eV, and in the perfect crystal by 1.59 eV, so the defect hardly binds it, and the energy and levels at a charge of +1 aren't counted.", "These numbers aren't settled, and are only for information. With the Fermi level at the valence-band top, the formation energy came out at −1.33 eV at a charge of +1. A localised carrier's energy is from an orbital of the distorted cell without it, and moves with its band edge from r²SCAN to HSE06. Counted from the valence-band top, the runs put the level (+1/0) at 1.58 eV.", "The level (0/−1) lies inside r²SCAN's own conduction band, and would leave the gap if it moved with that edge to HSE06's. The level (0/−1) lies so near the conduction-band bottom that the charge −1 may not be stable. An electron that might trap itself beside it wasn't sought. Only the nearest neighbours are listed, so longer bonds may be left out. HSE06 often makes so wide a gap too narrow, by a few tenths of an eV or, in the widest, by over 2 eV, so levels may lie further from one edge or both than is given, and one just inside the true gap may be missed. The edges' error also passes into the formation energies of charged states, and of those with a shallow or localised carrier."], "on_the_method": {"known_error": "This sort of defect wasn't checked systematically, but donors' levels deeper than 0.1 eV were 0.4 eV from measured ones on average, and anion vacancies' 0.6 eV; formation energies were 0.5 eV off for Schottky and Frenkel pairs, nearly all in halides, and a like calculation of neutral oxygen vacancies was 0.8 eV off."}}, "run_times": {"this_property": ["Our DFT code, r²SCAN single point (12 atoms, 54 k-points): 6 s on 4 vCPUs (AMD EPYC).", "Our DFT code, HSE06 single point (12 atoms, 32 k-points): 12 s on 16 vCPUs (AMD EPYC).", "Our DFT code, r²SCAN single point with band energies (12 atoms, 5×5×5 k-mesh, bands at 4 k-points): 7 s on 4 vCPUs (AMD EPYC).", "Our DFT code, r²SCAN DFPT Γ-point phonons, permittivity and Born charges with their ground state (12 atoms, 54 k-points, further k-points of its own for the field's response): 15 s on 16 vCPUs (AMD EPYC).", "pydefect, finite-size charge corrections, 16 runs: 2 to 3 s each on 4 vCPUs (AMD EPYC), summing to 38 s.", "Its runs, timed or not, include those on the perfect crystal, and any on an element, but not those behind its hull of competing phases."]}}